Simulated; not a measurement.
{"formula": "Ba3Cr2WO9", "space_group": "P6_3/mmc", "property": "relaxed structure and formation energy", "method": {"name": "r²SCAN+U (U = 1 eV on Cr and 3 eV on W)", "program": "dft", "known_error": "On oxides and halides with a U in our tests, it missed measured formation enthalpies by 0.03 eV per atom and volumes by 1% on average. Its competing phases and elements may have used any of our builds. Put on one zero, their energies agreed within 0.13 meV per atom in nine of ten, but about one magnetic run in fifty ended in another state."}, "notes": ["A learned potential took the relaxation's first steps, and DFT finished it. No distortion of lower symmetry was looked for, except any that an order of spins or orbitals brings, so the crystal may be unstable against one.", "The values with spin–orbit coupling rest on a further run, with no atom moved and the spins started along c. All the others leave it out.", "The hull is built from a list of measured and predicted phases of these elements, in the same method. Most of those were relaxed by a learned potential and then loosely by DFT, which in a few left the potential's cell as it was.", "The energies of the metals with a U, and of O₂, F₂ and Cl₂, each have a shift that is fitted to measured formation enthalpies.", "A label such as Ba1 counts that element's sites, in the structure's order.", "The formation energy is relative to bcc Ba, Cr's fitted energy, W's fitted energy and O₂'s fitted energy.", "Our list of phases has no other structure of this formula, so none was compared.", "The relaxed crystal is itself among the listed phases, one from the Materials Project.", "Its gap is called direct or indirect in the zone of the magnetic cell, which is twice as large as the crystal's primitive cell and folds its bands.", "The formation energy isn't corrected for spin–orbit coupling.", "In our tests on oxides, the gap in r²SCAN with a U missed measured ones by 0.5 eV on average, and was about as often too wide as too narrow.", "r²SCAN+U can choose the wrong magnetic order, or give one to a crystal that really has none."], "values": {"formation_energy_eV_per_atom": -2.822, "energy_above_hull_meV_per_atom": 0, "band_gap_eV": 2.27, "gap_is_direct": false, "least_direct_gap_eV": 2.38, "density_g_per_cm3": 7.07, "volume_Å3_per_atom": 13.22, "magnetic_order": "antiferromagnetic", "kind_of_order_is_decided_in_this_method": true, "net_moment_μB_per_formula_unit": 0.0, "band_gap_with_spin_orbit_eV": 2.2, "dimensions_of_bonding": 3, "is_polar": false, "nearest_neighbours_Å": {"W–O": 1.93, "Cr–O": 1.95, "Ba–O": 2.76}, "neighbours": {"Ba1": "12 O (6 at 2.86 and 6 at 2.89 Å) [BaO₁₂ anticuboctahedron]", "Ba2": "12 O (3 at 2.76, 6 at 2.88 and 3 at 3.05 Å) [BaO₁₂ cuboctahedron]", "Cr": "6 O (3 at 1.95 and 3 at 2.06 Å) [CrO₆ octahedron, angles 83 to 93°]", "W": "6 O at 1.93 Å [WO₆ octahedron]", "O1": "2 Cr at 1.95 Å (81° apart) and 4 Ba (2 at 2.76 and 2 at 2.86 Å)", "O2": "1 W at 1.93 Å, 1 Cr at 2.06 Å (W–O–Cr 179°) and 4 Ba (2 at 2.88, 1 at 2.89 and 1 at 3.05 Å)"}, "shortest_distances_of_other_pairs_Å": {"Cr–Cr": 2.53, "Ba–Cr": 3.4, "Ba–W": 3.51, "Ba–Ba": 3.9, "Cr–W": 3.99}, "lowest_mixture_of_other_formulas": [{"formula": "Ba2WO5", "space_group": "Pnma", "share_of_atoms": 0.533, "formation_energy_eV_per_atom": -2.924, "structure_is_from": "the Materials Project"}, {"formula": "BaCr2O4", "space_group": "Pmmn", "share_of_atoms": 0.467, "formation_energy_eV_per_atom": -2.611, "structure_is_from": "the Materials Project"}], "energy_above_that_mixture_meV_per_atom": -44}, "structure": {"cell": {"a": 5.711, "c": 14.037}, "sites": [["Ba", "2b", 0, 0, 0.25], ["Ba", "4f", "1/3", "2/3", 0.1019], ["Cr", "4f", "1/3", "2/3", 0.66], ["W", "2a", 0, 0, 0], ["O", "6h", 0.5162, 0.0324, 0.25], ["O", "12k", 0.1603, 0.3206, 0.5782]], "relaxed_in": "r²SCAN+U (U = 1 eV on Cr and 3 eV on W)", "before_relaxation": {"source": "a calculated one from the Materials Project", "space_group": "P6_3/mmc", "cell": {"a": 5.808, "c": 14.297}, "sites": [["Ba", "2b", 0, 0, 0.25], ["Ba", "4f", "1/3", "2/3", 0.1036], ["Cr", "4f", "1/3", "2/3", 0.6596], ["W", "2a", 0, 0, 0], ["O", "6h", 0.5157, 0.0314, 0.25], ["O", "12k", 0.1603, 0.3206, 0.5783]]}}, "notes_on_the_results": {"notes": ["Through its 12 O, Ba1 shares faces with 6 Ba, 6 Cr and 2 W, and corners with 12 Ba. Through its 12 O, Ba2 shares faces with 7 Ba, 4 Cr and 3 W, and corners with 9 Ba and 3 Cr. Through its 6 O, Cr shares faces with 7 Ba and 1 Cr, and corners with 3 Ba and 3 W. Through its 6 O, W shares faces with 8 Ba, and corners with 6 Cr.", "Occupations of the d shells' natural orbitals, out of 1 for each spin, with U = 1 eV on Cr and 3 eV on W: Cr, majority 0.98 × 2, 0.97, 0.31 × 2 and minority 0.25 × 2, 0.12, 0.11 × 2; W, majority 0.39 × 2, 0.38, 0.36 × 2 and minority 0.39 × 2, 0.36 × 2, 0.34."]}, "run_times": {"relaxation_and_ground_state": ["The learned potential PET-OMat, first guess at the structure, which DFT may not use (30 atoms): 10 s on 4 vCPUs (AMD EPYC).", "r²SCAN+U single point, 7 runs (30 atoms, 32 k-points): from 14 s (light settings) to 30 s (spin-polarised) on 4 vCPUs (AMD EPYC), summing to 2.6 min.", "r²SCAN+U single point, 6 runs (spin-polarised): from 15 s (30 atoms, 147 k-points) to 35 s (60 atoms, 16 k-points, light settings) on 16 vCPUs (AMD EPYC), summing to 2.7 min.", "r²SCAN+U relaxation, 4 runs (spin-polarised, 6 steps): from 18 s (30 atoms, 32 k-points) to 43 s (60 atoms, 12 k-points) on 16 vCPUs (AMD EPYC), summing to 1.9 min.", "r²SCAN+U single point with band energies, 4 runs (60 atoms, spin-polarised): from 27 s (8 k-points, bands at 13 k-points) to 1.7 min (48 k-points, bands at 40 k-points) on 16 vCPUs (AMD EPYC), summing to 3.9 min.", "r²SCAN+U+SOC single point with band energies (60 atoms, 8 k-points, bands at 13 k-points): 2.3 min on 16 vCPUs (AMD EPYC).", "Together these used 3.1 vCPU-hours."]}}